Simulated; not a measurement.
{"material": "amorphous Al₇₉P₂₁ oxide", "nominal_atomic_percent": {"Al": 29.15, "O": 63.1, "P": 7.75}, "how_its_cells_were_made": "The learned potential PET-MAD-S 1.6 cooled 6 melts of about 103 atoms (starting temperature 3100 to 3500 K) at 69 to 77 K/ps, with its pressure corrected to DFT's, to 45% of their starting temperature, and then to 300 K in a few ps. VASP, in r²SCAN+rVV10 without spin, then relaxed each glass's atoms and volume at 0 K. Springs kept the hot anions from pairing. So fast a quench leaves more disorder than a real glass has, and the composition may really crystallise or unmix.", "cell": "Number 1 of 6. One cell's values scatter about the glass's.", "atoms_in_the_cell": {"Al": 30, "O": 65, "P": 8}, "structure": {"method": "A learned potential's quench, last relaxed in r²SCAN+rVV10 by our DFT code.", "cubic_cell_side_angstrom": 10.793, "positions_angstrom": {"Al": [[1.57, 8.1, 8.72], [9.77, 7.49, 10.09], [10.51, 10.22, 3.57], [10.37, 1.44, 9.72], [9.06, 1.58, 3.71], [6.3, 6.66, 4.23], [0.74, 9.65, 0.53], [3.34, 2.69, 6.31], [4.92, 9.44, 4.48], [9.5, 7.25, 4.33], [3.54, 0.19, 10.43], [4.78, 2.72, 1.04], [5.09, 5.09, 6.67], [8.07, 3.3, 1.11], [2.43, 3.49, 3.31], [10.14, 3.9, 6.32], [7.02, 7.38, 7.16], [3.99, 5.34, 0.01], [2.64, 9.34, 2.31], [2.09, 9.04, 5.71], [1.02, 3.96, 0.61], [0.99, 1.28, 5.24], [6.14, 3.47, 9.31], [2.51, 3.02, 9.56], [8.14, 4.57, 3.68], [8.27, 9.81, 8.25], [8.89, 0.55, 0.92], [7.78, 9.62, 5.01], [5.26, 3.55, 3.97], [8.91, 1.36, 6.7]], "O": [[9.0, 3.96, 5.06], [2.91, 3.11, 7.92], [1.59, 7.33, 5.59], [6.63, 10.3, 8.62], [3.26, 8.07, 8.97], [1.32, 3.19, 2.08], [0.74, 2.82, 10.04], [2.45, 4.57, 10.48], [6.25, 2.21, 4.51], [4.0, 9.99, 3.1], [6.48, 2.63, 1.28], [9.42, 7.37, 1.03], [9.98, 6.84, 5.98], [4.11, 3.08, 2.69], [4.67, 1.5, 6.35], [4.35, 4.02, 5.46], [7.16, 1.68, 6.78], [8.71, 5.05, 1.77], [7.71, 4.24, 9.84], [2.22, 2.58, 4.85], [6.47, 8.51, 4.29], [1.56, 9.46, 7.5], [0.99, 0.63, 8.89], [4.55, 6.88, 3.83], [10.5, 2.14, 6.37], [0.62, 8.29, 10.17], [2.54, 7.59, 2.53], [8.06, 6.4, 4.01], [4.96, 3.95, 10.54], [0.8, 9.56, 2.3], [0.8, 6.8, 7.89], [4.85, 6.5, 9.86], [2.51, 9.94, 0.57], [9.34, 8.97, 4.22], [8.97, 0.17, 2.59], [8.46, 2.95, 2.84], [2.61, 5.27, 3.53], [3.93, 6.16, 7.53], [9.65, 5.8, 9.61], [4.1, 5.88, 1.63], [1.02, 10.18, 4.92], [10.44, 6.41, 3.11], [6.35, 4.83, 3.61], [0.24, 5.48, 0.91], [8.69, 0.49, 5.16], [5.63, 7.96, 8.07], [9.21, 0.6, 8.28], [10.78, 1.27, 3.8], [5.17, 10.55, 10.68], [7.56, 10.73, 0.06], [2.15, 0.91, 6.64], [3.77, 9.13, 5.71], [7.78, 6.08, 8.06], [8.85, 8.54, 9.17], [3.43, 1.92, 10.79], [9.28, 4.03, 7.89], [6.19, 6.33, 5.99], [5.84, 4.07, 7.78], [9.12, 2.17, 0.2], [3.34, 0.03, 8.68], [6.23, 1.74, 9.56], [0.77, 4.96, 6.22], [7.89, 8.9, 6.69], [6.16, 10.67, 5.26], [10.36, 0.03, 0.09]], "P": [[2.03, 0.13, 7.93], [9.9, 6.08, 1.72], [3.43, 6.4, 2.91], [4.43, 7.17, 8.56], [0.62, 6.47, 6.4], [6.4, 0.26, 9.92], [6.06, 1.35, 5.77], [8.59, 5.06, 8.81]]}}, "density": {"method": "The volume that VASP's r²SCAN+rVV10 gave after the learned potential's quench.", "known_error": "It was 4% from the measured density (root mean square) in 45 oxide glasses and dense films.", "g_per_cm3": 2.77}, "thermal_conductivity": {"method": "Calculated by the harmonic theory of Allen and Feldman, in r²SCAN+rVV10 without spin, by our plane-wave PAW DFT code. That relaxed the cell's atoms again at its volume, to 0.003 eV/Å, and found its force constants by perturbation theory, at 500 eV and Γ. They were interpolated to 4×4×4 wavevectors, with the long-ranged forces of the Born charges. A mode's diffusivity sums its couplings to the others by the heat flux, and we gave that sum's delta function a Gaussian's standard deviation of 1.5 meV, which is four spacings of the lower half of the modes. The modes have Bose–Einstein statistics, and the structure is frozen at every temperature. Anharmonicity, the long free paths of sound waves, any electrons' heat and a film's interfaces are left out.", "known_error": "It usually reads low, and it failed its check on films. For about 55 bulk oxide glasses at room temperature, it gave a median 0.8 of the measured value, and 0.65 to 1.1 for eight in ten. About a quarter of those were measured as diffusivities, which we multiplied by our own heat capacities. For 19 oxide and nitride films the median was 0.8 too, but that range was 0.5 to 1.6, and it predicted the changes between one laboratory's films no better than assuming none. In–Zn and In–Ga–Zn oxides read 0.45 to 0.75, and no oxide of Hf or Zr could be checked. Other temperatures are nearly unchecked, and the cold values can be much lower still, as Si₃N₄'s was at 100 K.", "at_300_k_w_per_m_k": 1.07, "along_x_y_and_z_at_300_k_w_per_m_k": [1.07, 1.09, 1.04], "by_temperature_w_per_m_k": {"100 K": 0.464, "150 K": 0.687, "200 K": 0.854, "250 K": 0.977, "300 K": 1.07, "400 K": 1.19, "500 K": 1.26, "600 K": 1.3}}, "dielectric_response": {"method": "Perturbation theory in r²SCAN+rVV10 by our DFT code, on a shifted 2×2×2 mesh, with the ions' part from the harmonic modes at Γ. One soft mode can dominate that part in a cell.", "known_error": "These weren't themselves checked against measurements. In 356 oxide cells both constants were a median 2% above those of a method in VASP, whose static constant erred by about 25% against measured oxides. That one was 1.6 to 1.8 times too high for five of nine films with much La or Zr, and only 0.4 to 0.6 of the four highest measured constants, those of Nb₂O₅, SrTa₂O₆, LaLuO₃ and a bismuth borate.", "electronic_dielectric_constant": 2.53, "static_dielectric_constant": 7.06, "mean_born_charges_e": {"Al": 2.74, "O": -1.7, "P": 3.52}}, "run_times": ["r²SCAN+rVV10 relaxation, perturbation theory with a field and Allen–Feldman sums in our DFT code (103 atoms): 361 s on 16 vCPUs (AMD EPYC)."]}